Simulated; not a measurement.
{"formula": "Mg2NiZn3", "space_group": "R-3m", "property": "electric field gradients and quadrupole couplings", "method": {"name": "r²SCAN", "program": "dft", "known_error": "In our tests on 74 crystals, 83 quadrupole couplings of various elements lay typically 10% from the measured ones, and within 25% four times in five, though small ones can be far off."}, "notes": ["The gradients are for atoms at rest. Vzz is the tensor's principal value of largest size. A coupling is the size of eQVzz/h, for the isotope's tabulated quadrupole moment Q (Stone, IAEA, INDC(NDS)-0833, 2021)."], "caution": "Some of these results are doubtful; see the notes after them.", "structure": {"cell": {"a": 5.029, "c": 12.268}, "sites": [["Mg", "6c", 0, 0, 0.3714], ["Ni", "3a", 0, 0, 0], ["Zn", "9d", 0.5, 0, 0.5]], "relaxed_in": "r²SCAN", "starting_structure": "a calculated one from the Alexandria database"}, "values": {"sites": {"Mg": {"Vzz_1e21_V_per_m2": 0.35, "asymmetry": 0.0, "isotope": "25Mg", "quadrupole_coupling_size_MHz": 1.68, "highest_NQR_line_MHz": 0.504}, "Ni": {"Vzz_1e21_V_per_m2": null}, "Zn": {"Vzz_1e21_V_per_m2": -6.05, "asymmetry": 0.22, "Vzz_axis": "towards a neighbouring Ni", "isotope": "67Zn", "quadrupole_coupling_size_MHz": 17.8, "highest_NQR_line_MHz": 5.3}}}, "ground_state": {"method": "r²SCAN", "program": "dft", "energy_above_hull_meV_per_atom": 0, "magnetic_order": "none"}, "notes_on_the_results": {"notes": ["In 10²¹ V/m², Vzz comes out as −0.63 (asymmetry 0.00) at Ni. That isn't given as a value, since it changes much with the k-points.", "At Mg, a coarser mesh of k-points may change the gradient by up to a quarter, or by 0.04 × 10²¹ V/m² where it is small."]}, "run_times": {"this_property": ["r²SCAN single point with electric field gradients (6 atoms, 16×16×16 k-mesh): 10 s on 16 vCPUs (AMD EPYC).", "r²SCAN single point with electric field gradients (6 atoms, 13×13×13 k-mesh): 20 s on 4 vCPUs (AMD EPYC).", "Together these used 4.0 vCPU-minutes."]}}